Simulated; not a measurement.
{"formula": "MgO", "space_group": "Fm-3m", "property": "the optical frequencies, with the atoms that move in each", "method": {"name": "lattice dynamics at Γ, starting from the crystal as relaxed in B3LYP", "program": "our DFT code", "run_in": "B3LYP", "as_run": ["Our DFT code calculated the vibrations at Γ by perturbation theory in B3LYP, for the relaxed crystal."], "in_general": "The harmonic frequencies at the zone centre of the primitive cell are calculated in the ground state's own method and magnetic order, for a metal or an insulator. They leave out the longitudinal shift, anharmonicity and the rest of the zone, so they can't show that a crystal is stable. Against 15 or more crystals' measurements, r²SCAN's and HSE06's highest frequency was typically 2 or 3% off, more if soft. Our DFT code gives the force constants, or VASP the forces on displaced atoms, from which our own scripts take them. The scripts impose the crystal's symmetry and the acoustic sum rule, and find the modes."}, "notes": ["Our DFT code calculated the vibrations at Γ by perturbation theory in B3LYP, for the relaxed crystal."], "structure": {"cell": {"a": 4.223}, "sites": [["Mg", "4a", 0, 0, 0], ["O", "4b", 0.5, 0.5, 0.5]], "relaxed_in": "B3LYP", "starting_structure": "a measured one from the Crystallography Open Database"}, "values": {"lowest_optical_vibration_at_Γ_in_cm⁻¹": 372, "highest_vibration_at_Γ_without_the_longitudinal_shift_in_cm⁻¹": 372}, "notes_on_the_results": {"notes": ["Optical vibrations at Γ in cm⁻¹: 372 (×3). Its kinetic energy is 60% O and 40% Mg. In a polar crystal these are the transverse frequencies.", "Each element's frequency in cm⁻¹, if one of its atoms moved in every primitive cell, all in step, with the other atoms held, as a root mean square over sites and directions: Mg 235 and O 289. That leaves out the forces between an atom and its own copies, the nearest 3.0 Å away, so an atom that moved alone could be far faster. The root mean square of all the frequencies at Γ, with the three acoustic ones as zero, is 263 cm⁻¹."]}, "run_times": {"this_calculation": ["Our DFT code, B3LYP DFPT Γ-point phonons with their ground state (2 atoms, 8×8×8 k-mesh): 9 s on 16 vCPUs (Intel Xeon)."]}}